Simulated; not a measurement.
{"formula": "InF3", "space_group": "Pnma", "property": "spin–orbit splittings at the band edges", "method": {"name": "r²SCAN with spin–orbit coupling", "program": "dft", "known_error": "In our tests on 11 semiconductors with no atom heavier than tellurium, r²SCAN's split-off energies were typically 5% under the measured ones (in Carrier and Wei, arXiv:cond-mat/0403409), while its gaps are usually too narrow, and its spin splittings have had only one test against measurement (Sakano et al., arXiv:1205.3005)."}, "notes": ["The bands, and so the gap, were made self-consistent with spin–orbit coupling, with no atom moved.", "The crystal has an inversion, which with time reversal keeps every level twofold, so no band's spins are split.", "Coordinates of k are in the reciprocal axes of the conventional cell.", "The remaining notes are on the crystal's structure and ground state.", "The gap of a halide in r²SCAN is typically 25 to 35% too narrow, by our tests."], "values": {"r²SCAN_gap_without_the_coupling_eV": 4.12, "r²SCAN_gap_with_the_coupling_eV": 4.13, "valence_top_at": "near k = (0, 0, 0.25)", "conduction_bottom_at": "Γ", "valence_spin_splitting_meV": 0, "valence_spin_splitting_coefficient_α_eV_Å": 0, "conduction_spin_splitting_meV": 0, "conduction_spin_splitting_coefficient_α_eV_Å": 0}, "measured": ["Measured on InF3 (R-3c): band gap 8.2 eV."], "structure": {"cell": {"a": 5.641, "b": 6.826, "c": 4.752}, "sites": [["In", "4c", 0.1319, 0.25, 0.0384], ["F", "4c", 0.4612, 0.25, 0.8524], ["F", "8d", 0.1604, 0.5688, 0.8324]], "relaxed_in": "r²SCAN", "starting_structure": "a calculated one from the Open Quantum Materials Database"}, "ground_state": {"method": "r²SCAN", "program": "dft", "energy_above_hull_meV_per_atom": 20, "magnetic_order": "none"}, "notes_on_the_results": {"notes": ["Without the coupling, neither edge is a threefold level that lies clear of the other bands, so no split-off energy is given.", "The remaining notes are on the crystal's structure and ground state.", "The crystal lies 20 meV per atom above another structure of this formula, a measured one (COD 1535574) in space group R-3c."]}, "run_times": {"this_property": ["r²SCAN+SOC single point with band energies (16 atoms, 48 k-points, with a search for the band edges over many further k-points): 13 s on 16 vCPUs (Intel Xeon)."]}}